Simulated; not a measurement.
{"material": "amorphous Ta₀.₆Zn₀.₄O₁.₉ on InAs", "family": "amorphous insulators on silicon, germanium and other cubic channels", "design": {"channel": "InAs", "host": "Ta", "guest": "Zn", "share": 0.4, "nitrogen": 0}, "what": "one periodic stack of amorphous Ta₀.₆Zn₀.₄O₁.₉ and InAs(001), with two interfaces", "formula": "In48Ta34Zn23As40O120", "method": "A stack is periodic, with two abrupt interfaces on InAs(001), and has no native oxide, interlayer, hydrogen or fixed charge. Both of the channel's faces end in In. The insulator has just enough extra anions to take the electrons of the faces' cut bonds. The insulator was melted and quenched between the faces by the learned potential PET-MAD, with every mass set to 25 u, under restraints that keep the channel whole, its back bonds free of anions, the anions apart and the film unpolarised. Then r²SCAN relaxed it for up to about eight steps at one k-point, with the channel's inner planes held, and lined up the two sides by the potentials at their atoms. The insulator's edges are medians over 6 cells of the glass alone, which PET-MAD quenched and r²SCAN relaxed. They are from PBE0 with 1/ε∞ of exact exchange, in one snapshot of PET-MAD's zero-point and 300 K vibrations. The channel's edges are HSE06's at r²SCAN's lattice, with the valence edge raised as spin–orbit coupling raises r²SCAN's. The code is our DFT code, but for the channel's lattice and spin–orbit shift and the glass's ε∞, which are VASP's.", "check_against_measurements": {"summary": "This method failed its check, against internal photoemission from one group on 12 channels and photoemission from seven groups on silicon. Between channels, a change in the insulator's conduction edge over the channel's valence edge was 0.68 eV off (root mean square), where 0.5 was allowed and predicting no change gives 0.70. A change of insulator was 0.69 eV off for electrons, against 0.64, and 0.87 for holes, against 0.92. Without silica, both were about twice as far off as predicting no change. Against internal photoemission, the conduction edges of insulators other than silica lay 0.5 eV too low on silicon, on average, and 0.5 eV too high on germanium. Barriers for holes were 0.7 eV too high on average, and Al₂O₃'s and HfO₂'s on silicon 0.9 to 2.3 eV too high. Nine of the alloy channels weren't compared, SiGe among them. The channel's gap, which the barrier for electrons subtracts, is unchecked, as are the density, the permittivity and the bonds.", "properties": {}}, "caveats": ["The potential feels no long-range field, and it sets where the ions near the interface end up, and so the interface's dipole. Melting eight pairs again in r²SCAN moved their mean barriers by up to 0.7 eV, and the standard errors leave that out.", "A stack has a gap if r²SCAN gives it over 0.3 eV at its one k-point. The others are averaged in, and the mean is unsound if they are the majority.", "By our own rule, a cell is partly crystallised if its cations' strongest Bragg peak is over half a perfect crystal's. Glassy ones have 0.15 to 0.4 of it, and some lie between.", "The hybrid's gaps of these glasses can miss those of real films by about 2 eV either way. Silica's is 9.9 eV against a measured 8.9 (Afanas'ev and Stesmans, 2000)."], "this_stack": {"electron_barrier_ev": 2.997, "hole_barrier_ev": 2.476, "r2scan_gap_at_one_k_point_ev": 1.226}, "mean_of_all_stacks": {"electron_barrier_ev": 2.693, "hole_barrier_ev": 2.781, "percent_with_a_gap": 100.0}, "partly_crystallised": false, "strongest_bragg_peak_of_the_cations": 0.236, "mean_atom_of_the_channel_faces": {"bonds_to_insulator_anions": 2.5, "bonds_to_insulator_cations": 0.125, "bonds_along_the_face": 0.0, "share_with_under_four_bonds": 0.0}, "largest_force_left_ev_angstrom": 0.057, "quench_ps": 14.4, "structure_from_learned_potential": {"lattice_angstrom": [[12.219, 0.0, 0.0], [0.0, 12.219, 0.0], [0.0, 0.0, 34.586]], "sites_fractional": [["In", 0.0034, 0.9953, 0.4484], ["In", 0.2528, 0.2877, 0.4359], ["In", 0.046, 0.506, 0.4466], ["In", 0.2261, 0.7387, 0.4404], ["In", 0.5121, 0.0234, 0.4381], ["In", 0.72, 0.2522, 0.4399], ["In", 0.5264, 0.5179, 0.4442], ["In", 0.766, 0.7502, 0.4342], ["As", 0.109, 0.3751, 0.3909], ["As", 0.3668, 0.1326, 0.3973], ["As", 0.1242, 0.885, 0.398], ["As", 0.3724, 0.6237, 0.4013], ["As", 0.6219, 0.3882, 0.3936], ["As", 0.8692, 0.1241, 0.4049], ["As", 0.6282, 0.8832, 0.3975], ["As", 0.8896, 0.6152, 0.396], ["In", 0.9861, 0.238, 0.3528], ["In", 0.2499, 0.0026, 0.3527], ["In", 0.0012, 0.7522, 0.3535], ["In", 0.2523, 0.503, 0.3528], ["In", 0.499, 0.252, 0.3528], ["In", 0.7543, 0.0041, 0.3535], ["In", 0.4974, 0.75, 0.3554], ["In", 0.756, 0.5069, 0.3518], ["As", 0.125, 0.125, 0.3091], ["As", 0.375, 0.375, 0.3091], ["As", 0.125, 0.625, 0.3091], ["As", 0.375, 0.875, 0.3091], ["As", 0.625, 0.125, 0.3091], ["As", 0.875, 0.375, 0.3091], ["As", 0.625, 0.625, 0.3091], ["As", 0.875, 0.875, 0.3091], ["In", 0.0, 0.0, 0.265], ["In", 0.25, 0.25, 0.265], ["In", 0.0, 0.5, 0.265], ["In", 0.25, 0.75, 0.265], ["In", 0.5, 0.0, 0.265], ["In", 0.75, 0.25, 0.265], ["In", 0.5, 0.5, 0.265], ["In", 0.75, 0.75, 0.265], ["As", 0.125, 0.375, 0.2208], ["As", 0.375, 0.125, 0.2208], ["As", 0.125, 0.875, 0.2208], ["As", 0.375, 0.625, 0.2208], ["As", 0.625, 0.375, 0.2208], ["As", 0.875, 0.125, 0.2208], ["As", 0.625, 0.875, 0.2208], ["As", 0.875, 0.625, 0.2208], ["In", 0.0, 0.25, 0.1766], ["In", 0.25, 0.0, 0.1766], ["In", 0.0, 0.75, 0.1766], ["In", 0.25, 0.5, 0.1766], ["In", 0.5, 0.25, 0.1766], ["In", 0.75, 0.0, 0.1766], ["In", 0.5, 0.75, 0.1766], ["In", 0.75, 0.5, 0.1766], ["As", 0.125, 0.125, 0.1325], ["As", 0.375, 0.375, 0.1325], ["As", 0.125, 0.625, 0.1325], ["As", 0.375, 0.875, 0.1325], ["As", 0.625, 0.125, 0.1325], ["As", 0.875, 0.375, 0.1325], ["As", 0.625, 0.625, 0.1325], ["As", 0.875, 0.875, 0.1325], ["In", 0.0035, 0.9999, 0.084], ["In", 0.2473, 0.2498, 0.0915], ["In", 0.0036, 0.4961, 0.0875], ["In", 0.252, 0.7482, 0.0843], ["In", 0.5088, 0.9899, 0.09], ["In", 0.7594, 0.2438, 0.0891], ["In", 0.5119, 0.4955, 0.0881], ["In", 0.7484, 0.7505, 0.0865], ["As", 0.1271, 0.3645, 0.0454], ["As", 0.376, 0.1206, 0.0533], ["As", 0.1285, 0.8774, 0.0328], ["As", 0.4011, 0.6324, 0.0437], ["As", 0.641, 0.3685, 0.0444], ["As", 0.8938, 0.1447, 0.0399], ["As", 0.6237, 0.8752, 0.0403], ["As", 0.879, 0.6233, 0.0421], ["In", 0.0334, 0.26, 0.9834], ["In", 0.2705, 0.0257, 0.997], ["In", 0.9809, 0.7552, 0.9924], ["In", 0.2894, 0.4721, 0.0138], ["In", 0.4931, 0.249, 0.0097], ["In", 0.7322, 0.0385, 0.0071], ["In", 0.4842, 0.7704, 0.9869], ["In", 0.767, 0.4929, 0.996], ["O", 0.0293, 0.0077, 0.9247], ["O", 0.4372, 0.5072, 0.923], ["O", 0.8052, 0.066, 0.9544], ["O", 0.814, 0.6456, 0.4872], ["Ta", 0.6445, 0.6752, 0.5092], ["O", 0.6812, 0.054, 0.5159], ["O", 0.3553, 0.7177, 0.9514], ["O", 0.4805, 0.8823, 0.5666], ["O", 0.46, 0.9434, 0.4892], ["O", 0.3935, 0.4368, 0.5552], ["O", 0.0857, 0.9497, 0.597], ["O", 0.9963, 0.5251, 0.6529], ["O", 0.4289, 0.4207, 0.4824], ["Ta", 0.7479, 0.4749, 0.7656], ["O", 0.1037, 0.6117, 0.8195], ["Zn", 0.4696, 0.2597, 0.4868], ["Zn", 0.423, 0.7625, 0.8214], ["O", 0.8394, 0.6525, 0.6143], ["Ta", 0.2728, 0.9638, 0.8176], ["Zn", 0.8619, 0.8362, 0.8482], ["Ta", 0.1287, 0.9458, 0.6481], ["O", 0.1894, 0.5598, 0.9775], ["O", 0.6837, 0.7817, 0.7027], ["Ta", 0.0197, 0.3283, 0.7542], ["Zn", 0.5494, 0.1211, 0.6942], ["Ta", 0.1695, 0.7074, 0.5536], ["Ta", 0.6892, 0.6541, 0.8406], ["Zn", 0.1562, 0.0377, 0.8989], ["O", 0.6902, 0.8243, 0.5115], ["Zn", 0.3884, 0.1609, 0.6051], ["Zn", 0.0024, 0.8021, 0.7156], ["Ta", 0.582, 0.2739, 0.7936], ["Zn", 0.5367, 0.9779, 0.6102], ["O", 0.5585, 0.1624, 0.7582], ["O", 0.0727, 0.2053, 0.7258], ["O", 0.7229, 0.4677, 0.6398], ["Zn", 0.9596, 0.7293, 0.4882], ["Zn", 0.4667, 0.7328, 0.59], ["O", 0.8878, 0.8695, 0.4666], ["Zn", 0.0362, 0.5642, 0.7705], ["Zn", 0.8014, 0.9424, 0.5071], ["Ta", 0.6961, 0.5864, 0.6051], ["O", 0.7508, 0.4303, 0.7132], ["O", 0.5694, 0.1771, 0.4548], ["Ta", 0.8603, 0.2809, 0.5912], ["Ta", 0.8285, 0.2088, 0.821], ["Ta", 0.3996, 0.4709, 0.6113], ["O", 0.6864, 0.0217, 0.5962], ["O", 0.0565, 0.7236, 0.7578], ["O", 0.8352, 0.8189, 0.9682], ["O", 0.8217, 0.4063, 0.5595], ["O", 0.6758, 0.0283, 0.6982], ["O", 0.8811, 0.1167, 0.8607], ["O", 0.2659, 0.7821, 0.818], ["O", 0.3641, 0.339, 0.9818], ["O", 0.0626, 0.8027, 0.66], ["Ta", 0.0867, 0.5231, 0.9411], ["O", 0.6831, 0.2665, 0.6004], ["Zn", 0.807, 0.8248, 0.677], ["O", 0.8733, 0.3064, 0.6449], ["Ta", 0.5962, 0.3554, 0.639], ["Zn", 0.7536, 0.2714, 0.714], ["O", 0.4525, 0.272, 0.826], ["Ta", 0.9829, 0.1981, 0.6779], ["O", 0.5892, 0.1244, 0.9808], ["O", 0.8235, 0.9254, 0.8936], ["Zn", 0.5489, 0.4327, 0.5356], ["O", 0.467, 0.303, 0.6142], ["Zn", 0.5515, 0.2273, 0.8802], ["Zn", 0.0556, 0.954, 0.5425], ["O", 0.217, 0.1794, 0.8916], ["O", 0.5911, 0.4189, 0.776], ["O", 0.078, 0.0549, 0.4991], ["O", 0.2463, 0.9496, 0.8694], ["O", 0.2455, 0.1927, 0.5809], ["O", 0.6595, 0.9219, 0.7647], ["O", 0.6175, 0.5657, 0.8802], ["Ta", 0.7282, 0.8186, 0.9308], ["Ta", 0.641, 0.7624, 0.7565], ["Zn", 0.5835, 0.9336, 0.5267], ["O", 0.7755, 0.4528, 0.9335], ["O", 0.9083, 0.4644, 0.7674], ["O", 0.0879, 0.6665, 0.596], ["Ta", 0.6438, 0.1612, 0.5557], ["O", 0.1484, 0.9262, 0.7891], ["Zn", 0.8668, 0.4527, 0.6734], ["Ta", 0.3426, 0.6228, 0.9112], ["O", 0.0107, 0.4583, 0.8901], ["Ta", 0.114, 0.7677, 0.8075], ["Zn", 0.5134, 0.9977, 0.7668], ["O", 0.2405, 0.8864, 0.6877], ["O", 0.2742, 0.0065, 0.5346], ["O", 0.124, 0.4323, 0.7591], ["O", 0.0091, 0.2918, 0.5783], ["O", 0.589, 0.2781, 0.5263], ["O", 0.5058, 0.1062, 0.5686], ["O", 0.5949, 0.3305, 0.9168], ["Zn", 0.1356, 0.4902, 0.8512], ["O", 0.0448, 0.0456, 0.675], ["O", 0.1715, 0.3649, 0.9409], ["Ta", 0.8922, 0.3734, 0.9092], ["O", 0.9343, 0.2318, 0.9285], ["O", 0.1977, 0.5669, 0.8987], ["Ta", 0.2811, 0.2591, 0.9406], ["O", 0.8047, 0.0878, 0.786], ["O", 0.5045, 0.7492, 0.7358], ["O", 0.0807, 0.6673, 0.4581], ["O", 0.7946, 0.3586, 0.4785], ["O", 0.6429, 0.5056, 0.497], ["O", 0.8513, 0.8925, 0.6317], ["O", 0.7109, 0.6194, 0.753], ["O", 0.6033, 0.6932, 0.6244], ["Ta", 0.3559, 0.8878, 0.5272], ["O", 0.6294, 0.94, 0.9366], ["O", 0.7323, 0.6027, 0.5515], ["O", 0.4209, 0.9262, 0.8039], ["O", 0.2665, 0.0267, 0.6373], ["O", 0.099, 0.2549, 0.646], ["O", 0.6034, 0.676, 0.4553], ["O", 0.5169, 0.6812, 0.5366], ["Ta", 0.3684, 0.9589, 0.6735], ["O", 0.4038, 0.6884, 0.8703], ["O", 0.9742, 0.4226, 0.9638], ["O", 0.6174, 0.7318, 0.9507], ["O", 0.3015, 0.2512, 0.4939], ["O", 0.2312, 0.5837, 0.5284], ["O", 0.4311, 0.015, 0.7187], ["O", 0.5018, 0.0864, 0.894], ["O", 0.064, 0.7898, 0.5274], ["O", 0.0128, 0.8195, 0.8418], ["O", 0.663, 0.2148, 0.8365], ["O", 0.9616, 0.4916, 0.4983], ["O", 0.4609, 0.8554, 0.6484], ["O", 0.8936, 0.9538, 0.5516], ["Ta", 0.5929, 0.4784, 0.9243], ["O", 0.1759, 0.3716, 0.5447], ["O", 0.7503, 0.2977, 0.7771], ["O", 0.2118, 0.4466, 0.4649], ["O", 0.8339, 0.3287, 0.8628], ["O", 0.4651, 0.0797, 0.6466], ["O", 0.3766, 0.1317, 0.9569], ["O", 0.2799, 0.7934, 0.4941], ["O", 0.5674, 0.7049, 0.8095], ["O", 0.7687, 0.7641, 0.8109], ["O", 0.0065, 0.6504, 0.9462], ["Ta", 0.975, 0.6665, 0.6402], ["O", 0.4916, 0.4651, 0.6571], ["O", 0.1741, 0.1599, 0.9705], ["O", 0.851, 0.1466, 0.7102], ["O", 0.9109, 0.1264, 0.6243], ["O", 0.7559, 0.5314, 0.8211], ["Ta", 0.7785, 0.0164, 0.7367], ["O", 0.4167, 0.9294, 0.97], ["O", 0.9465, 0.3433, 0.706], ["Ta", 0.3033, 0.2484, 0.8499], ["O", 0.3772, 0.6173, 0.6084], ["Ta", 0.8141, 0.4789, 0.5098], ["O", 0.2814, 0.7986, 0.5701], ["Ta", 0.8922, 0.0573, 0.9121], ["Ta", 0.1581, 0.305, 0.5977], ["Zn", 0.5477, 0.753, 0.6774], ["O", 0.963, 0.2605, 0.8005], ["Ta", 0.8407, 0.0082, 0.5992], ["O", 0.2545, 0.4134, 0.619], ["Ta", 0.2802, 0.4385, 0.5145], ["O", 0.7558, 0.7284, 0.8857], ["O", 0.3758, 0.2977, 0.8973], ["Zn", 0.2086, 0.1397, 0.518], ["O", 0.609, 0.5202, 0.9755], ["O", 0.8795, 0.9099, 0.7235], ["Ta", 0.5079, 0.0382, 0.9443], ["O", 0.5747, 0.4822, 0.5895], ["O", 0.9035, 0.6986, 0.6878], ["O", 0.6177, 0.2641, 0.6818], ["O", 0.8138, 0.1621, 0.5594], ["O", 0.2164, 0.3616, 0.8372], ["O", 0.2791, 0.1225, 0.817]]}, "structure_after_r2scan": {"lattice_angstrom": [[12.219, 0.0, 0.0], [0.0, 12.219, 0.0], [0.0, 0.0, 34.586]], "sites_fractional": [["In", 0.9948, 0.9843, 0.4469], ["In", 0.2552, 0.2881, 0.4364], ["In", 0.0449, 0.4989, 0.4487], ["In", 0.2235, 0.7339, 0.4435], ["In", 0.5081, 0.0163, 0.4405], ["In", 0.7174, 0.2458, 0.4413], ["In", 0.5236, 0.5086, 0.4459], ["In", 0.7603, 0.743, 0.4359], ["As", 0.1089, 0.3728, 0.3915], ["As", 0.366, 0.1296, 0.3984], ["As", 0.1246, 0.8787, 0.3986], ["As", 0.3705, 0.62, 0.4033], ["As", 0.6217, 0.3833, 0.3945], ["As", 0.8666, 0.1206, 0.405], ["As", 0.6249, 0.8782, 0.3992], ["As", 0.8878, 0.6115, 0.3977], ["In", 0.985, 0.2364, 0.3531], ["In", 0.2481, 0.0006, 0.3531], ["In", 0.9981, 0.7482, 0.3542], ["In", 0.251, 0.5021, 0.3535], ["In", 0.4975, 0.2494, 0.3535], ["In", 0.75, 0.0001, 0.3542], ["In", 0.4944, 0.7468, 0.3562], ["In", 0.7546, 0.5051, 0.3526], ["As", 0.125, 0.125, 0.3091], ["As", 0.375, 0.375, 0.3091], ["As", 0.125, 0.625, 0.3091], ["As", 0.375, 0.875, 0.3091], ["As", 0.625, 0.125, 0.3091], ["As", 0.875, 0.375, 0.3091], ["As", 0.625, 0.625, 0.3091], ["As", 0.875, 0.875, 0.3091], ["In", 0.0, 0.0, 0.265], ["In", 0.25, 0.25, 0.265], ["In", 0.0, 0.5, 0.265], ["In", 0.25, 0.75, 0.265], ["In", 0.5, 0.0, 0.265], ["In", 0.75, 0.25, 0.265], ["In", 0.5, 0.5, 0.265], ["In", 0.75, 0.75, 0.265], ["As", 0.125, 0.375, 0.2208], ["As", 0.375, 0.125, 0.2208], ["As", 0.125, 0.875, 0.2208], ["As", 0.375, 0.625, 0.2208], ["As", 0.625, 0.375, 0.2208], ["As", 0.875, 0.125, 0.2208], ["As", 0.625, 0.875, 0.2208], ["As", 0.875, 0.625, 0.2208], ["In", 0.0, 0.25, 0.1766], ["In", 0.25, 0.0, 0.1766], ["In", 0.0, 0.75, 0.1766], ["In", 0.25, 0.5, 0.1766], ["In", 0.5, 0.25, 0.1766], ["In", 0.75, 0.0, 0.1766], ["In", 0.5, 0.75, 0.1766], ["In", 0.75, 0.5, 0.1766], ["As", 0.125, 0.125, 0.1325], ["As", 0.375, 0.375, 0.1325], ["As", 0.125, 0.625, 0.1325], ["As", 0.375, 0.875, 0.1325], ["As", 0.625, 0.125, 0.1325], ["As", 0.875, 0.375, 0.1325], ["As", 0.625, 0.625, 0.1325], ["As", 0.875, 0.875, 0.1325], ["In", 0.005, 0.9972, 0.0842], ["In", 0.2473, 0.25, 0.091], ["In", 0.0038, 0.4959, 0.088], ["In", 0.2516, 0.7471, 0.0846], ["In", 0.509, 0.9896, 0.0896], ["In", 0.7592, 0.2432, 0.0886], ["In", 0.5148, 0.4938, 0.0869], ["In", 0.7476, 0.7492, 0.0862], ["As", 0.1222, 0.3623, 0.0449], ["As", 0.3786, 0.1228, 0.0531], ["As", 0.1284, 0.8734, 0.0336], ["As", 0.3987, 0.6314, 0.0435], ["As", 0.6465, 0.3686, 0.0424], ["As", 0.8948, 0.1402, 0.04], ["As", 0.62, 0.8696, 0.0399], ["As", 0.8766, 0.6184, 0.0433], ["In", 0.0311, 0.2478, 0.9832], ["In", 0.2713, 0.0204, 0.9989], ["In", 0.9772, 0.75, 0.9944], ["In", 0.2854, 0.4709, 0.0144], ["In", 0.4962, 0.2493, 0.0081], ["In", 0.7307, 0.033, 0.0083], ["In", 0.4756, 0.7684, 0.9861], ["In", 0.7908, 0.4792, 0.9927], ["O", 0.0221, 0.9918, 0.9259], ["O", 0.4363, 0.5105, 0.9345], ["O", 0.8011, 0.0549, 0.955], ["O", 0.8095, 0.6376, 0.4883], ["Ta", 0.6404, 0.6663, 0.5111], ["O", 0.6757, 0.0438, 0.5168], ["O", 0.3431, 0.7274, 0.9506], ["O", 0.4751, 0.8755, 0.5698], ["O", 0.4521, 0.9362, 0.492], ["O", 0.3945, 0.427, 0.5568], ["O", 0.0706, 0.9501, 0.5984], ["O", 0.9972, 0.512, 0.6538], ["O", 0.4221, 0.4077, 0.4823], ["Ta", 0.7419, 0.4656, 0.7666], ["O", 0.0966, 0.6035, 0.819], ["Zn", 0.4659, 0.2492, 0.488], ["Zn", 0.4097, 0.7397, 0.8261], ["O", 0.8403, 0.6394, 0.6146], ["Ta", 0.2687, 0.9521, 0.8227], ["Zn", 0.8457, 0.8269, 0.8471], ["Ta", 0.124, 0.9373, 0.6483], ["O", 0.2169, 0.5485, 0.9673], ["O", 0.6815, 0.7708, 0.7064], ["Ta", 0.016, 0.3201, 0.7551], ["Zn", 0.5433, 0.1105, 0.698], ["Ta", 0.1683, 0.7012, 0.5532], ["Ta", 0.676, 0.6387, 0.8424], ["Zn", 0.1552, 0.0351, 0.9059], ["O", 0.6854, 0.8154, 0.5131], ["Zn", 0.3917, 0.1529, 0.6086], ["Zn", 0.0035, 0.7946, 0.7144], ["Ta", 0.5775, 0.2646, 0.7952], ["Zn", 0.5369, 0.9708, 0.6131], ["O", 0.5497, 0.1532, 0.7604], ["O", 0.0704, 0.1986, 0.7268], ["O", 0.7236, 0.459, 0.6408], ["Zn", 0.9544, 0.7204, 0.4896], ["Zn", 0.466, 0.7267, 0.5941], ["O", 0.8813, 0.8611, 0.4669], ["Zn", 0.0294, 0.5578, 0.7697], ["Zn", 0.7958, 0.9342, 0.5077], ["Ta", 0.6943, 0.5771, 0.6063], ["O", 0.7446, 0.4224, 0.7143], ["O", 0.5678, 0.1698, 0.4557], ["Ta", 0.8619, 0.2686, 0.5919], ["Ta", 0.825, 0.1956, 0.8207], ["Ta", 0.4005, 0.4614, 0.6136], ["O", 0.6863, 0.0109, 0.5978], ["O", 0.0545, 0.7175, 0.7576], ["O", 0.8307, 0.8036, 0.9673], ["O", 0.8223, 0.3957, 0.5607], ["O", 0.6705, 0.0165, 0.6992], ["O", 0.8746, 0.1061, 0.8616], ["O", 0.2557, 0.7728, 0.8229], ["O", 0.3573, 0.335, 0.9842], ["O", 0.0615, 0.7922, 0.659], ["Ta", 0.0867, 0.5061, 0.9408], ["O", 0.6826, 0.2562, 0.6017], ["Zn", 0.8042, 0.8079, 0.6784], ["O", 0.8731, 0.2972, 0.6457], ["Ta", 0.5983, 0.3454, 0.6412], ["Zn", 0.7527, 0.2619, 0.716], ["O", 0.452, 0.2664, 0.8301], ["Ta", 0.9793, 0.1892, 0.6785], ["O", 0.5896, 0.1188, 0.9819], ["O", 0.8136, 0.9154, 0.8934], ["Zn", 0.5494, 0.421, 0.5379], ["O", 0.4686, 0.2948, 0.6164], ["Zn", 0.5533, 0.2282, 0.8822], ["Zn", 0.0493, 0.9447, 0.543], ["O", 0.2171, 0.1736, 0.8938], ["O", 0.5868, 0.4094, 0.7779], ["O", 0.0709, 0.0397, 0.4977], ["O", 0.2408, 0.9442, 0.8744], ["O", 0.2492, 0.1861, 0.5892], ["O", 0.6532, 0.9143, 0.7665], ["O", 0.6064, 0.5511, 0.8821], ["Ta", 0.7223, 0.8096, 0.9304], ["Ta", 0.6358, 0.7545, 0.7599], ["Zn", 0.578, 0.9232, 0.5289], ["O", 0.7707, 0.4368, 0.9302], ["O", 0.9022, 0.4551, 0.7691], ["O", 0.0875, 0.6567, 0.5957], ["Ta", 0.6429, 0.1514, 0.5573], ["O", 0.1424, 0.9193, 0.7939], ["Zn", 0.864, 0.4436, 0.6745], ["Ta", 0.3283, 0.6106, 0.9182], ["O", 0.0099, 0.4471, 0.892], ["Ta", 0.1046, 0.7606, 0.8083], ["Zn", 0.504, 0.9827, 0.7697], ["O", 0.2325, 0.8789, 0.691], ["O", 0.2654, 0.002, 0.5368], ["O", 0.119, 0.426, 0.759], ["O", 0.01, 0.2767, 0.5799], ["O", 0.5852, 0.267, 0.5277], ["O", 0.506, 0.0974, 0.5718], ["O", 0.5789, 0.3229, 0.9245], ["Zn", 0.1358, 0.4823, 0.8492], ["O", 0.0432, 0.0373, 0.6765], ["O", 0.1549, 0.3475, 0.9479], ["Ta", 0.8894, 0.3593, 0.9081], ["O", 0.9316, 0.2186, 0.9283], ["O", 0.1876, 0.5519, 0.8974], ["Ta", 0.2805, 0.2531, 0.9425], ["O", 0.7995, 0.074, 0.787], ["O", 0.4977, 0.7434, 0.7396], ["O", 0.0791, 0.6605, 0.4604], ["O", 0.793, 0.352, 0.4799], ["O", 0.6377, 0.4962, 0.4985], ["O", 0.8457, 0.8811, 0.6336], ["O", 0.7034, 0.609, 0.7552], ["O", 0.605, 0.6835, 0.6275], ["Ta", 0.3496, 0.8836, 0.531], ["O", 0.6238, 0.9338, 0.9365], ["O", 0.7303, 0.5913, 0.5525], ["O", 0.4159, 0.9121, 0.8087], ["O", 0.265, 0.0055, 0.637], ["O", 0.0951, 0.25, 0.6489], ["O", 0.5992, 0.6677, 0.4571], ["O", 0.516, 0.6733, 0.5401], ["Ta", 0.3635, 0.9431, 0.6759], ["O", 0.3884, 0.6596, 0.8738], ["O", 0.9605, 0.415, 0.9658], ["O", 0.6068, 0.7284, 0.9497], ["O", 0.2973, 0.2364, 0.4937], ["O", 0.233, 0.5747, 0.5302], ["O", 0.425, 0.0011, 0.7213], ["O", 0.4975, 0.0881, 0.8953], ["O", 0.0579, 0.7817, 0.5288], ["O", 0.9959, 0.8058, 0.8407], ["O", 0.661, 0.2074, 0.8384], ["O", 0.9594, 0.4868, 0.5005], ["O", 0.4545, 0.8371, 0.6516], ["O", 0.8878, 0.9398, 0.5523], ["Ta", 0.5882, 0.4731, 0.9288], ["O", 0.1782, 0.3613, 0.5476], ["O", 0.7446, 0.2855, 0.7778], ["O", 0.2063, 0.4377, 0.4678], ["O", 0.835, 0.3186, 0.8613], ["O", 0.4607, 0.0659, 0.65], ["O", 0.3787, 0.1351, 0.9582], ["O", 0.2727, 0.7837, 0.4993], ["O", 0.5536, 0.6867, 0.8118], ["O", 0.7479, 0.7556, 0.8113], ["O", 0.0139, 0.6337, 0.9525], ["Ta", 0.9761, 0.6526, 0.64], ["O", 0.4939, 0.456, 0.659], ["O", 0.1715, 0.1415, 0.9693], ["O", 0.8474, 0.1341, 0.7116], ["O", 0.9058, 0.1164, 0.6264], ["O", 0.7496, 0.5208, 0.8229], ["Ta", 0.775, 0.0044, 0.7369], ["O", 0.4132, 0.932, 0.9719], ["O", 0.9361, 0.331, 0.7081], ["Ta", 0.2998, 0.2415, 0.8513], ["O", 0.3781, 0.6077, 0.6106], ["Ta", 0.8121, 0.4713, 0.5115], ["O", 0.2734, 0.7945, 0.5737], ["Ta", 0.8877, 0.0449, 0.9127], ["Ta", 0.1596, 0.2975, 0.6007], ["Zn", 0.544, 0.7399, 0.6818], ["O", 0.9595, 0.2467, 0.8004], ["Ta", 0.8408, 0.9956, 0.6005], ["O", 0.256, 0.4059, 0.6224], ["Ta", 0.2789, 0.4304, 0.5168], ["O", 0.7465, 0.7163, 0.886], ["O", 0.3616, 0.3067, 0.8992], ["Zn", 0.2011, 0.1221, 0.5095], ["O", 0.6299, 0.5226, 0.9768], ["O", 0.8759, 0.8977, 0.7242], ["Ta", 0.5082, 0.0353, 0.9449], ["O", 0.5747, 0.4727, 0.5912], ["O", 0.9054, 0.6859, 0.688], ["O", 0.6166, 0.2521, 0.6835], ["O", 0.8129, 0.1493, 0.5605], ["O", 0.2085, 0.3484, 0.8358], ["O", 0.2804, 0.1111, 0.8206]]}, "definitions": "The barrier for holes is the channel's valence edge less the insulator's, and that for electrons is the insulator's conduction edge less the channel's. By our own rule, the glass's valence edge passes over one filled level for every 20 anions, which in oxides usually puts it 0.2 to 0.7 eV under the highest, and with nitrogen can put it further. Its conduction edge passes over up to as many empty levels that are spread over fewer than ten atoms.", "run_times": ["r²SCAN and HSE06 on the channel's crystal in our DFT code (8 atoms): 52 s on 16 vCPUs (AMD EPYC).", "melt, quench and vibrations of the glass with PET-MAD, 6 runs (107 atoms): 2,468 to 2,674 s each on 4 vCPUs (AMD EPYC).", "r²SCAN relaxation of the glass in our DFT code, 6 runs (107 atoms): 416 to 2,277 s each on 16 vCPUs (AMD EPYC, Intel Xeon).", "levels of the glass in our DFT code, once with HSE06 and twice with dielectric-dependent PBE0, 6 runs (107 atoms): 409 to 850 s each on 16 vCPUs (Intel Xeon).", "melt and quench of the insulator on the channel with PET-MAD, 10 runs (265 atoms): 716 to 1,541 s each on 16 vCPUs (AMD EPYC, Intel Xeon).", "r²SCAN relaxation of the stack in our DFT code, 10 runs (265 atoms): 433 to 1,535 s each on 16 vCPUs (AMD EPYC, Intel Xeon)."]}